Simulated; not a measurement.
{"formula": "Li3ZnGa", "space_group": "P2_1/m", "property": "plasma frequency and Fermi velocity", "method": {"name": "r²SCAN", "program": "The DFT code and BoltzTraP2 26.3.1", "known_error": "In our tests on 28 metals, its plasma frequencies missed the measured ones by 13% in the median and were mostly too high, most of all in the magnets Fe and FeSn, at 1.7 and 2.6 times the measured."}, "notes": ["BoltzTraP2 interpolated the bands from 2749 irreducible k-points. The sums over the Fermi surface are at 300 K, without spin–orbit coupling. The plasma frequency is Drude's, unscreened. All electrons are taken to have one mean free path λ, which isn't calculated. Correlations that make electrons heavier are left out."], "structure": {"cell": {"a": 5.237, "b": 4.306, "c": 6.786, "beta": 102.9}, "sites": [["Li", "2e", 0.0564, 0.25, 0.347], ["Li", "2e", 0.2531, 0.25, 0.7586], ["Li", "2e", 0.4402, 0.25, 0.1572], ["Zn", "2e", 0.6289, 0.25, 0.559], ["Ga", "2e", 0.8576, 0.25, 0.944]], "relaxed_in": "r²SCAN", "starting_structure": "a calculated one from the Alexandria database"}, "values": {"plasma_frequency_eV": 5.4, "rms_fermi_velocity_1e5_m_per_s": 8.52, "resistivity_times_mean_free_path_1e-16_ohm_m2": 15.1, "lowest_plasma_frequency_eV": 3.9, "highest_plasma_frequency_eV": 6.65, "resistivity_times_mean_free_path_along_best_axis_1e-16_ohm_m2": 10.2, "resistivity_times_mean_free_path_along_worst_axis_1e-16_ohm_m2": 26.9}, "ground_state": {"method": "r²SCAN", "program": "dft", "energy_above_hull_meV_per_atom": 5, "magnetic_order": "none"}, "notes_on_the_results": {"notes": ["The plasma frequency is 6.65 eV along b, 5.31 along [101] and 3.90 at 16° from [10−1], with a root mean square of 5.40. On their own k-mesh, these sums have 0.23 states per eV and atom at the Fermi level.", "The resistivity times λ is 10.2 × 10⁻¹⁶ Ω m² along b, 16.0 at 2° from [101] and 26.9 at 14° from [10−1], with a harmonic mean of 15.1."]}, "run_times": {"this_property": ["r²SCAN single point with band energies, 7 runs (10 atoms, 288 k-points): from 4 s (bands at 144 k-points) to 39 s (bands at 2,749 k-points) on 16 vCPUs, summing to 85 s.", "BoltzTraP2, band interpolation and Boltzmann transport, 4 runs (10 atoms, 4 bands): from 7 s (144 irreducible k-points) to 45 s (2,749 irreducible k-points) on 4 vCPUs (AMD EPYC), summing to 69 s.", "Together these used 27 vCPU-minutes."]}}